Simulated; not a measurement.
{"material": "amorphous Ta₅₉Nb₂₃Al₁₈", "nominal_atomic_percent": {"Al": 18.0, "Nb": 23.0, "Ta": 59.0}, "how_its_cells_were_made": "The learned potential PET-MAD-S 1.6 cooled 6 melts of about 100 atoms (starting temperature 3000 to 3400 K) at 33 to 110 K/ps, with its pressure corrected to DFT's, to 45% of their starting temperature, and then to 300 K in a few ps. VASP, in r²SCAN at one k-point, without spin, then relaxed each glass's atoms and volume at 0 K. So fast a quench leaves more disorder than a real glass has, and the composition may really crystallise or unmix.", "cell": "Number 1 of 6. One cell's values scatter about the glass's.", "atoms_in_the_cell": {"Al": 18, "Nb": 23, "Ta": 59}, "structure": {"method": "A learned potential's quench, relaxed in r²SCAN by VASP.", "cubic_cell_side_angstrom": 12.168, "positions_angstrom": {"Al": [[0.79, 11.98, 8.69], [1.14, 7.7, 10.97], [5.14, 6.4, 1.53], [8.57, 8.22, 11.37], [9.55, 3.02, 10.22], [5.34, 12.1, 10.06], [10.54, 11.63, 0.63], [1.62, 4.48, 5.17], [3.82, 0.92, 6.16], [4.5, 3.79, 4.95], [5.77, 11.24, 2.18], [8.86, 1.51, 0.05], [11.85, 1.5, 4.41], [9.44, 3.92, 3.86], [5.15, 5.17, 8.69], [4.6, 10.56, 12.15], [7.41, 1.57, 10.08], [11.02, 7.26, 9.58]], "Nb": [[10.29, 1.72, 2.34], [7.96, 6.36, 1.11], [5.72, 1.27, 3.89], [7.47, 4.02, 8.71], [10.77, 3.18, 6.13], [2.92, 10.43, 9.95], [3.21, 12.03, 2.05], [1.78, 9.97, 0.4], [1.25, 1.88, 6.65], [3.77, 6.62, 4.04], [4.77, 10.85, 7.73], [9.36, 10.66, 6.57], [9.98, 6.37, 2.76], [8.25, 12.02, 2.11], [4.89, 2.92, 10.24], [6.61, 4.81, 3.45], [6.12, 1.02, 0.4], [11.57, 2.28, 12.0], [3.34, 6.02, 6.84], [2.17, 10.57, 6.73], [11.7, 4.75, 10.45], [8.51, 5.94, 5.63], [0.58, 0.36, 2.06]], "Ta": [[4.7, 2.81, 1.79], [3.43, 0.85, 11.69], [4.0, 8.01, 11.39], [6.26, 9.34, 10.04], [6.7, 12.11, 6.08], [10.15, 7.69, 7.03], [11.02, 7.22, 0.32], [9.17, 9.24, 1.71], [10.05, 4.82, 8.13], [0.04, 3.71, 2.9], [2.15, 8.23, 8.39], [10.51, 11.22, 3.7], [11.4, 0.1, 6.63], [7.68, 6.86, 8.57], [4.35, 9.0, 2.4], [11.72, 2.28, 8.78], [7.51, 11.49, 8.58], [9.16, 9.36, 9.09], [11.27, 9.68, 11.13], [9.47, 8.5, 4.44], [11.23, 5.79, 5.26], [10.25, 12.04, 9.65], [4.32, 11.04, 4.51], [8.06, 10.98, 11.47], [5.84, 1.84, 7.84], [0.68, 6.64, 3.22], [0.62, 5.03, 7.74], [4.87, 7.85, 8.42], [3.21, 3.46, 7.57], [7.31, 10.28, 4.16], [7.64, 2.61, 2.34], [1.37, 7.41, 5.89], [0.79, 0.15, 11.29], [2.4, 7.26, 1.29], [1.91, 2.56, 1.01], [1.81, 3.14, 10.2], [7.04, 3.76, 11.88], [2.86, 4.65, 2.6], [11.91, 9.48, 5.46], [7.45, 3.23, 5.73], [3.73, 4.64, 12.03], [6.16, 6.33, 10.99], [8.89, 1.07, 4.74], [11.83, 9.63, 8.29], [6.76, 7.6, 3.67], [0.78, 5.11, 0.54], [2.11, 9.16, 3.74], [5.92, 6.05, 6.12], [2.76, 5.77, 9.82], [3.11, 1.01, 8.84], [6.57, 8.86, 0.87], [2.53, 2.04, 3.89], [11.84, 9.26, 2.31], [4.43, 8.59, 5.62], [9.0, 1.62, 7.66], [7.2, 8.85, 6.66], [1.43, 11.73, 4.5], [9.84, 4.19, 0.84], [9.0, 5.65, 10.72]]}}, "density": {"method": "The volume that VASP's r²SCAN gave after the learned potential's quench.", "known_error": "Against 31 measured amorphous metals it was 3% high on average, and its root-mean-square error in a change was 9%.", "g_per_cm3": 12.3}, "resistivity": {"method": "Calculated by the Kubo–Greenwood formula, in r²SCAN without spin, by our plane-wave PAW DFT code, at 500 eV on a shifted 3×3×3 mesh. The formula's delta function is broadened to a half-width of 0.1 eV at 1/e of its height. The conductivity is averaged over the axes. The structure is VASP's relaxed one, with no thermal motion, so the temperature enters only by the Fermi function. Spin–orbit coupling, localisation beyond the cell, and a real sample's impurities, voids and surfaces are left out.", "known_error": "It narrowly missed our bar on 93 measured amorphous metals with under 40% of Mn, Fe and Co. It was about 10% low on average, and the root-mean-square error of the logarithm was 26% (32% among films), against 53% for one constant. By a split made afterwards, the 71 that are based on transition metals give 21% against 28%, with 83% of clearly different pairs in the right order, where our bar is 85%. All ten that measure over 300 µΩ cm came out at 0.4 to 0.7 of that. Only one of the 93 held nitrogen, and none was a boride or phosphide of an early transition metal.", "cautions": ["Some of these results are doubtful; see the notes after them."], "at_300_k_microohm_cm": 152.0, "at_other_broadenings_microohm_cm": {"0.05 eV": 164.0, "0.2 eV": 146.0, "0.4 eV": 139.0}, "notes_on_the_results": {"cautions": ["In this cell, Bragg reflections are stronger than in most of our glasses, and such partial order can lower the resistivity.", "In this cell, the program found no broadening at which the conductivity is level at 300 K.", "Among the checked alloys that were calculated at 100 to 200 µΩ cm, one constant did as well as this method (22%), so a small difference from another such alloy may not be real."]}}, "density_of_states": {"method": "Our sums over the same levels, in r²SCAN without spin, by our plane-wave PAW DFT code, each broadened by exp(−x²/s²) with s = 0.15 eV, and counting both spins.", "known_error": "It wasn't checked against measurements. A measured Sommerfeld coefficient is larger than the bare one, by the electrons' coupling to vibrations and spins.", "at_the_fermi_level_per_ev_and_atom": 0.73}, "run_times": ["r²SCAN ground state and Kubo–Greenwood sums in our DFT code (100 atoms): 366 s on 16 vCPUs (AMD EPYC)."]}